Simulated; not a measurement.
{"formula": "La2MgAu3Zn4", "space_group": "P-4m2", "property": "plasma frequency and Fermi velocity", "method": {"name": "r²SCAN", "program": "The DFT code and BoltzTraP2 26.3.1", "known_error": "In our tests on 28 metals, its plasma frequencies missed the measured ones by 13% in the median and were mostly too high, most of all in the magnets Fe and FeSn, at 1.7 and 2.6 times the measured."}, "notes": ["BoltzTraP2 interpolated the bands from 654 irreducible k-points. The sums over the Fermi surface are at 300 K, without spin–orbit coupling. The plasma frequency is Drude's, unscreened. All electrons are taken to have one mean free path λ, which isn't calculated. Correlations that make electrons heavier are left out."], "structure": {"cell": {"a": 4.221, "c": 11.734}, "sites": [["La", "2g", 0, 0.5, 0.2598], ["Mg", "1a", 0, 0, 0], ["Au", "1b", 0.5, 0.5, 0], ["Au", "2g", 0, 0.5, 0.6354], ["Zn", "1c", 0.5, 0.5, 0.5], ["Zn", "1d", 0, 0, 0.5], ["Zn", "2g", 0, 0.5, 0.8575]], "relaxed_in": "r²SCAN", "starting_structure": "a calculated one from the Alexandria database"}, "values": {"plasma_frequency_eV": 5.08, "rms_fermi_velocity_1e5_m_per_s": 5.96, "resistivity_times_mean_free_path_1e-16_ohm_m2": 11.7, "lowest_plasma_frequency_eV": 4.06, "highest_plasma_frequency_eV": 5.52, "resistivity_times_mean_free_path_along_best_axis_1e-16_ohm_m2": 9.88, "resistivity_times_mean_free_path_along_worst_axis_1e-16_ohm_m2": 18.4}, "ground_state": {"method": "r²SCAN", "program": "dft", "energy_above_hull_meV_per_atom": 45, "magnetic_order": "none"}, "notes_on_the_results": {"notes": ["The plasma frequency is 5.52 eV in the ab plane and 4.06 along c, with a root mean square of 5.08. On their own k-mesh, these sums have 0.58 states per eV and atom at the Fermi level.", "The resistivity times λ is 9.88 × 10⁻¹⁶ Ω m² in the ab plane and 18.4 along c, with a harmonic mean of 11.7."]}, "run_times": {"this_property": ["r²SCAN single point with band energies (10 atoms, 256 k-points, bands at 50 k-points): 30 s on 4 vCPUs (AMD EPYC).", "r²SCAN single point with band energies, 6 runs (10 atoms, 256 k-points): from 16 s (bands at 105 k-points) to 37 s (bands at 320 k-points) on 16 vCPUs (AMD EPYC), summing to 2.9 min.", "BoltzTraP2, band interpolation and Boltzmann transport, 4 runs (10 atoms, 9 bands): from 6 s (50 irreducible k-points) to 9 s (266 irreducible k-points) on 4 vCPUs (AMD EPYC), summing to 30 s.", "Together these used 50 vCPU-minutes."]}}